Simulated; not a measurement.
{"formula": "Na4Al3Si3O12Br", "space_group": "P-43n", "property": "band gap under pressure", "method": {"name": "r²SCAN, from cells of slightly less and more volume with the shape and atoms relaxed, at 0 K", "program": "dft", "known_error": "In our tests of r²SCAN on nine mostly stiff crystals without moments, the gap's dE/d ln V was on average 1.0 eV from the measured one and its dE/dP 7 meV per GPa, though a soft crystal's error per GPa can be many times that."}, "notes": ["The remaining notes are on the crystal's structure and ground state.", "The gap in r²SCAN is typically 20 to 30% too narrow, by our tests."], "values": {"gap_slope_with_pressure_meV_per_GPa": 85.9, "gap_slope_with_log_volume_eV": -5.12, "least_direct_gap_slope_with_log_volume_eV": -5.12, "hydrostatic_bulk_modulus_GPa": 59.6}, "structure": {"cell": {"a": 8.925}, "sites": [["Na", "8e", 0.1856, 0.1856, 0.1856], ["Al", "6c", 0.25, 0.5, 0], ["Si", "6d", 0.25, 0, 0.5], ["O", "24i", 0.0595, 0.3601, 0.65], ["Br", "2a", 0, 0, 0]], "relaxed_in": "r²SCAN", "starting_structure": "a measured one from the Crystallography Open Database"}, "ground_state": {"method": "r²SCAN", "program": "dft", "energy_above_hull_meV_per_atom": 0, "band_gap_eV": 5.3, "magnetic_order": "none"}, "notes_on_the_results": {"notes": ["With 2% less and more volume (steps of 0.02 in ln V), and the shape and atoms relaxed, the pressure changes by +1.25 and −1.14 GPa, which is a bulk modulus of 59.6 GPa.", "The r²SCAN gap changes by +101 meV when squeezed and by −104 meV when stretched, so dE/d ln V is −5.12 eV and dE/dP is 85.9 meV per GPa.", "The gap stays direct, so the least direct gap has nearly the same slope."]}, "run_times": {"this_property": ["r²SCAN relaxation in a fixed cell, 3 runs (46 atoms, 54 k-points): from 19 s (1 step) to 44 s (4 steps) on 16 vCPUs (AMD EPYC), summing to 97 s.", "r²SCAN single point with band energies, 6 runs (46 atoms, 3×3×3 k-mesh, bands at 6 k-points): 12 to 15 s each on 16 vCPUs (AMD EPYC), summing to 80 s.", "Together these used 47 vCPU-minutes."]}}